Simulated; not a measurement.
{"formula": "AgZnGaTe3", "space_group": "Cm", "property": "second-order optical susceptibility", "method": {"name": "r²SCAN perturbation theory to third order, for the electrons at low frequency with the ions held, on the structure from r²SCAN+rVV10", "program": "The DFT code, with our own scripts for the figures over directions", "known_error": "The error of these figures isn't known, since our tests against measurement counted no such run."}, "notes": ["The response has local fields but no excitons, and keeps r²SCAN's own gap, which is about 0.5 eV on its k-mesh, though a mesh can miss the band edges.", "The values leave out spin–orbit coupling.", "The remaining notes are on the crystal's structure and ground state.", "r²SCAN+rVV10 puts Cu's and Ag's filled d levels too high, so such a compound's gap is typically 0.6 to 1.1 eV too narrow, and can close.", "With spin–orbit coupling a gap in r²SCAN+rVV10 is usually too narrow, so it needn't be nearer the real one than the gap without."], "caution": "Some of these results are doubtful; see the notes after them.", "values": {"powder_d_pm_per_V": null, "largest_d_with_pump_and_harmonic_polarised_alike_pm_per_V": null}, "structure": {"cell": {"a": 14.475, "b": 4.325, "c": 6.264, "beta": 115.54}, "sites": [["Ag", "2a", 0, 0, 0], ["Zn", "2a", 0.3327, 0, 0.3272], ["Ga", "2a", 0.6645, 0, 0.6748], ["Te", "2a", 0.1719, 0, 0.4286], ["Te", "2a", 0.4971, 0, 0.7254], ["Te", "2a", 0.8269, 0, 0.0819]], "relaxed_in": "r²SCAN+rVV10", "starting_structure": "a calculated one, made by putting other elements into a structure from the Materials Project or the Crystallography Open Database and relaxing it with the learned potential PET-OMat"}, "ground_state": {"method": "r²SCAN+rVV10", "program": "dft", "energy_above_hull_meV_per_atom": 17, "magnetic_order": "none"}, "notes_on_the_results": {"notes": ["This run failed a check, so its figures are only in these notes, as calculated, and aren't given as values. In r²SCAN+rVV10 the least direct gap is only 0.51 eV, under our limit of 0.7 eV, below which a response of third order depends strongly on the gap, and may not be converged.", "d = χ⁽²⁾/2 in pm/V, with x along a, y along b and z normal to both: d₁₁ = −171, d₃₂ = −106, d₁₃ = +106, d₃₃ = +92.2, d₃₁ = +56.1, d₁₂ = +43.9, and symmetry gives the rest.", "Kurtz and Perry's root mean square over orientations, as for a powder, is 120 pm/V. With the pump and its harmonic polarised alike, d reaches 195 pm/V, at θ = 28° from z and φ = 0° from x.", "The electrons' refractive index at low frequency is 3.056 for light polarised at θ = 52° from z and φ = 0° from x; 3.085 at θ = 38° from z and φ = 180° from x; 3.085 along b (x lies along a, and z is normal to a and b). Miller's ratio, the powder's d over the cube of the mean susceptibility of 8.46, is 0.199 pm/V. The run bounds its own numerical error at 1.53 pm/V in an entry of d."]}, "run_times": {"this_property": ["r²SCAN DFPT Raman tensors and χ⁽²⁾ with their ground state (6 atoms, 48 k-points, 384-point k-mesh for the density and further k-points of its own for the field's response): 17 min on 16 vCPUs (AMD EPYC)."]}}